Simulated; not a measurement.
{"formula": "NaCd4P3", "space_group": "R-3m", "property": "orbital make-up of the electronic states", "method": {"name": "r²SCAN, with Löwdin's projections of the states", "program": "our DFT code", "known_error": "In our tests on 61 crystals, our DFT code and VASP agreed within 0.05 eV on a centre and 1 point on a share nine times in ten, but another choice of orbitals often changes a share by 10 to 60% of itself, and typically moves a centre by 0.1 eV, or by 0.3 for an early metal's d and 0.7 for a metal's p."}, "notes": ["Our DFT code projects the states on free atoms' orbitals, made orthogonal by Löwdin's method, and our own script averages over energy, so counts and shares are approximate.", "A shell's centre is the mean energy of the middle 80% of its filled states, over all its element's atoms, and its marks are the means around their 10% and 90% points. Its count includes its share of the bonds, so a formally empty shell has one too.", "In our tests against measurement (in arXiv:1505.05245 and arXiv:2007.11150), r²SCAN put the d states of Zn and Cd 1.6 to 3.2 eV too high.", "Energies are from the valence-band top, and states are counted down to −17 eV. A shell may have gaps between its marks, so its centre is a mean and needn't be a level. Weight in a distant band can pull a mark far out, and the centre too.", "The shares of the highest filled and the lowest empty state are means over any states that are degenerate with them. Those within 0.3 eV can differ, since a flatter band nearby can outweigh that state."], "caution": "Some of these results are doubtful; see the notes after them.", "structure": {"cell": {"a": 4.346, "c": 33.447}, "sites": [["Na", "3a", 0, 0, 0], ["Cd", "6c", 0, 0, 0.2005], ["Cd", "6c", 0, 0, 0.4018], ["P", "3b", 0, 0, 0.5], ["P", "6c", 0, 0, 0.278]], "relaxed_in": "r²SCAN", "starting_structure": "a calculated one from the Open Quantum Materials Database"}, "values": {"filled_shells": {"Cd 4d": {"electrons_per_atom": 10.0, "centre_eV": -8.9, "lower_mark_eV": -9.4, "upper_mark_eV": -8.3}, "P 3p": {"electrons_per_atom": 4.7, "centre_eV": -2.45, "lower_mark_eV": -5.5, "upper_mark_eV": -0.8}}, "shares_within_0.3_eV_of_the_valence_band_top_percent": {"P 3p": 90, "Cd 4d": 6, "the rest": 4}, "shares_within_0.3_eV_of_the_conduction_band_bottom_percent": {"P 3p": 19, "Cd 4d": 1, "the rest": 81}, "shares_of_the_highest_filled_state_percent": {"P 3p": 91, "Cd 4d": 6, "the rest": 3}, "shares_of_the_lowest_empty_state_percent": {"P 3p": 9, "the rest": 91}}, "ground_state": {"method": "r²SCAN", "program": "our DFT code", "energy_above_hull_meV_per_atom": 0, "magnetic_order": "none"}, "notes_on_the_results": {"notes": ["The rest of the states lies in shells that aren't named, such as most elements' outer s, or in no orbital, as between the atoms. At the conduction-band bottom it is so large that the named shells are a poor description. Most metals' empty p shells aren't projected on, so their neighbours' counts and shares take in part of that weight.", "The remaining notes are on the crystal's structure and ground state.", "In r²SCAN, a gap as narrow as this crystal's is often half the real one, or less."]}, "run_times": {"this_property": ["Our DFT code, r²SCAN single point with density of states (8 atoms, 8×8×8 k-mesh, 15×15×15 k-mesh for the density of states): 16 s on 16 vCPUs (AMD EPYC)."]}}